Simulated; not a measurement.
{"formula": "Li4FeN2", "space_group": "P-1", "property": "effective masses", "method": {"name": "r²SCAN without spin–orbit coupling or phonons, as the bare bands' conductivity masses, averaged over each edge's carriers at 300 K", "program": "The DFT code and BoltzTraP2 26.3.1", "known_error": "We have no test on magnets or on bands as narrow as its holes', whose masses depend strongly on the functional, and whose real carriers often hop as small polarons."}, "notes": ["A carrier's mass is the harmonic mean over directions.", "The distance to the next band is the least at one k-point, among the states within 0.1 eV of the edge.", "The moments are held in their order, which a real crystal may have lost at 300 K. Another order, even of nearly the same energy, can halve or double a heavy mass.", "The remaining notes are on the crystal's structure and ground state.", "r²SCAN can choose the wrong magnetic order, or give one to a crystal that really has none.", "r²SCAN puts the magnetic metals Cr, Fe and Co too low in energy beside many of their compounds, so this crystal's energy above the hull may be too high."], "caution": "Some of these results are doubtful; see the notes after them.", "values": {"electron_mass_mₑ": 1.8, "electron_masses_by_direction_mₑ": {"at 15° from b": 1.1, "at 13° from [10−1]": 2.6, "at 19° from [111]": 2.8}, "electron_density_of_states_mass_mₑ": 4.0, "effective_density_of_conduction_states_at_300_K_per_cm3": 2e+20, "distance_to_the_next_conduction_band_of_its_spin_eV": 0.02, "hole_mass_mₑ": 6.7, "hole_masses_by_direction_mₑ": {"at 21° from [01−1]": 4.0, "at 16° from the normal to the bc plane": 6.5, "at 6° from [011]": 21}, "hole_density_of_states_mass_mₑ": 7.0, "effective_density_of_valence_states_at_300_K_per_cm3": 4.7e+20, "distance_to_the_next_valence_band_of_its_spin_eV": 0.01}, "structure": {"cell": {"a": 5.162, "b": 5.766, "c": 6.701, "alpha": 90.11, "beta": 110.13, "gamma": 114.69}, "sites": [["Li", "2i", 0.0344, 0.1337, 0.1391], ["Li", "2i", 0.0845, 0.1607, 0.6396], ["Li", "2i", 0.1736, 0.5685, 0.4123], ["Li", "2i", 0.2205, 0.6109, 0.9398], ["Fe", "2i", 0.4838, 0.9966, 0.3214], ["N", "2i", 0.0973, 0.7757, 0.1536], ["N", "2i", 0.1396, 0.792, 0.6614]], "relaxed_in": "r²SCAN", "starting_structure": "a calculated one from the Materials Project"}, "ground_state": {"method": "r²SCAN", "program": "dft", "energy_above_hull_meV_per_atom": 103, "magnetic_order": "antiferromagnetic", "kind_of_order_is_decided_in_this_method": false}, "notes_on_the_results": {"notes": ["The gap of these bands, 0.82 eV, is well under HSE06's, 1.65, but HSE06 can overstate the gaps of such compounds, so either may be the nearer.", "The magnetic cell is twice as large as the crystal's primitive cell. That folds the bands, so the next band can be the same one, brought from another wavevector.", "The remaining notes are on the crystal's structure and ground state.", "The crystal's relaxation began in space group Immm with 7 atoms in the primitive cell, and didn't keep that symmetry.", "The magnetic order is undecided, since the orders that were compared may have ended in different structures or states.", "Against the structure on which the magnetic orders were first compared, the lowest one's relaxation strains the crystal by up to 16.2% and shifts atoms by up to 1.39 Å.", "Without a U, the gap in r²SCAN of a compound with moments on an open d shell can be several times too narrow."]}, "run_times": {"this_property": ["r²SCAN single point with band energies, 5 runs (28 atoms, 120 k-points, spin-polarised): from 58 s (bands at 320 k-points) to 1.8 min (bands at 293 k-points) on 16 vCPUs (Intel Xeon), summing to 7.2 min.", "BoltzTraP2, band interpolation and Boltzmann transport (28 atoms, 16 bands, 599 irreducible k-points): 11 s on 4 vCPUs (AMD EPYC).", "Together these used 1.9 vCPU-hours."]}}